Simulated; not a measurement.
{"formula": "RaLa2Cr2O7", "space_group": "I4/mmm", "property": "magnetic ground state among collinear orders", "method": {"name": "r²SCAN+U (U = 1 eV on Cr)", "program": "dft", "known_error": "On oxides and halides with a U in our tests, it told rightly whether a magnet has a net moment or is an antiferromagnet in 158 of 184, missed measured ordered moments by 0.3 μB on average, and gave an order to 10 of 11 that really have none."}, "notes": ["The moments are spins alone, and a site's is that within a sphere whose radius is about 0.4 of its atom's shortest bond.", "The values with spin–orbit coupling rest on a further run, with no atom moved and the spins started along c. All the others leave it out.", "Nearly all the compounds of Ra from which the hull is built are copies of like elements' compounds, so a missing competing phase is likelier than usual.", "In our tests on oxides, the gap in r²SCAN with a U missed measured ones by 0.5 eV on average, and was about as often too wide as too narrow."], "caution": "Some of these results are doubtful; see the notes after them.", "structure": {"cell": {"a": 3.967, "c": 20.389}, "sites": [["Ra", "2a", 0, 0, 0], ["La", "4e", 0, 0, 0.1815], ["Cr", "4e", 0, 0, 0.4004], ["O", "2b", 0, 0, 0.5], ["O", "4e", 0, 0, 0.2977], ["O", "8g", 0, 0.5, 0.1073]], "relaxed_in": "r²SCAN+U (U = 1 eV on Cr)", "starting_structure": "a guess, made by putting other elements into a known structure and scaling its cell"}, "values": {"magnetic_order": "antiferromagnetic", "kind_of_order_is_decided_in_this_method": true, "net_moment_μB_per_formula_unit": 0.0, "site_moments_μB": {"Cr": [2.38, -2.38]}, "with_spin_orbit": {"sizes_of_spin_moments_μB": {"Cr": 2.38}}, "without_it_on_the_same_k_points": {"sizes_of_spin_moments_μB": {"Cr": 2.38}}, "list_of_orders": [{"order": "the ground state's order (spins opposed in all of the Cr–Cr pairs at 3.97 Å, all at 4.07 Å and half at 6.75 Å)", "energy_meV_per_magnetic_atom": -73}, {"order": "spins opposed in all of the Cr–Cr pairs at 3.97 Å, none at 4.07 Å and half at 6.75 Å", "energy_meV_per_magnetic_atom": -51}, {"order": "spins opposed in half of the Cr–Cr pairs at 3.97 Å, all at 4.07 Å and half at 6.75 Å", "energy_meV_per_magnetic_atom": -51}, {"order": "spins opposed in half of the Cr–Cr pairs at 3.97 Å, none at 4.07 Å and half at 6.75 Å", "energy_meV_per_magnetic_atom": -27}, {"order": "parallel spins", "energy_meV_per_magnetic_atom": 0}]}, "ground_state": {"method": "r²SCAN+U", "program": "dft", "energy_above_hull_meV_per_atom": 0}, "notes_on_the_results": {"notes": ["By their coarse meshes of k-points, the list's energies can be several meV off.", "Spins are opposed in all of the Cr–Cr pairs at 3.97 Å and in all at 4.06 Å. The pairs that O bridges at over 140° are Cr–O–Cr at 3.97 Å (171°) and 4.06 Å (180°), all opposed.", "This is the lowest state found from nine collinear starts. The list's distances and energies, per Cr, are from rougher runs with fewer k-points, on the structure relaxed from parallel spins. With the two compared states relaxed and with the full k-points, this state lies 75 meV per Cr below parallel spins. The list leaves out further states, from −26 up."]}}